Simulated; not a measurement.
{"formula": "C12H14Cl2N2Sn", "space_group": "P2_1/c", "property": "spin–orbit splittings at the band edges", "method": {"name": "r²SCAN with spin–orbit coupling", "program": "dft", "known_error": "In our tests on 11 semiconductors with no atom heavier than tellurium, r²SCAN's split-off energies were typically 5% under the measured ones (in Carrier and Wei, arXiv:cond-mat/0403409), while its gaps are usually too narrow, and its spin splittings have had only one test against measurement (Sakano et al., arXiv:1205.3005)."}, "notes": ["The bands, and so the gap, were made self-consistent with spin–orbit coupling, with no atom moved.", "The crystal has an inversion, which with time reversal keeps every level twofold, so no band's spins are split.", "Coordinates of k are in the reciprocal axes of the conventional cell.", "The remaining notes are on the crystal's structure and ground state.", "The gap in r²SCAN+rVV10 is typically 20 to 30% too narrow, by our tests."], "values": {"r²SCAN_gap_without_the_coupling_eV": 2.76, "r²SCAN_gap_with_the_coupling_eV": 2.76, "valence_top_at": "near k = (0.12, 0, −0.21)", "conduction_bottom_at": "zone-boundary point k = (0.5, 0, 0)", "valence_spin_splitting_meV": 0, "valence_spin_splitting_coefficient_α_eV_Å": 0, "conduction_spin_splitting_meV": 0, "conduction_spin_splitting_coefficient_α_eV_Å": 0}, "structure": {"cell": {"a": 6.328, "b": 10.01, "c": 10.642, "beta": 97.48}, "sites": [["N", "4e", 0.1871, 0.2065, 0.9944], ["H", "4e", 0.0519, 0.2142, 0.6438], ["H", "4e", 0.1294, 0.5047, 0.7512], ["H", "4e", 0.2001, 0.6587, 0.6822], ["H", "4e", 0.2628, 0.0071, 0.6557], ["H", "4e", 0.3545, 0.5116, 0.6655], ["H", "4e", 0.3393, 0.1435, 0.8455], ["H", "4e", 0.4443, 0.6546, 0.1622], ["Sn", "2a", 0, 0, 0], ["C", "4e", 0.1678, 0.1966, 0.579], ["C", "4e", 0.1955, 0.5504, 0.6721], ["C", "4e", 0.2864, 0.0803, 0.5838], ["C", "4e", 0.3252, 0.2248, 0.911], ["C", "4e", 0.4335, 0.0607, 0.4981], ["C", "4e", 0.4487, 0.1616, 0.409], ["Cl", "4e", 0.2673, 0.6178, 0.373]], "relaxed_in": "r²SCAN+rVV10", "starting_structure": "a measured one from the Crystallography Open Database"}, "ground_state": {"method": "r²SCAN+rVV10", "program": "dft", "energy_above_hull_meV_per_atom": 188, "magnetic_order": "none"}, "notes_on_the_results": {"notes": ["Without the coupling, neither edge is a threefold level that lies clear of the other bands, so no split-off energy is given."]}, "run_times": {"this_property": ["r²SCAN single point, 2 runs (62 atoms): 9 s (16 k-points) and 20 s (60 k-points) on 16 vCPUs (AMD EPYC).", "r²SCAN single point with band energies, 3 runs (62 atoms, 16 k-points): from 13 s (bands at 10 k-points) to 23 s (bands at 68 k-points) on 16 vCPUs (AMD EPYC), summing to 56 s.", "r²SCAN+SOC single point with band energies (62 atoms, 16 k-points, with a search for the band edges over many further k-points): 34 s on 16 vCPUs (AMD EPYC).", "Together these used 32 vCPU-minutes."]}}